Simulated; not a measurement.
{"formula": "Na5TlSn3", "space_group": "P2_1/c", "property": "Bader charges", "method": {"name": "r²SCAN, with Bader's analysis of the density", "program": "our DFT code", "known_error": "In our tests on over 100 crystals, our DFT code's and VASP's mean charges of an element differed by 0.01 e in the median, and by about 0.3 e at most, in perchlorates, where our DFT code's match a calculation with all the electrons."}, "notes": ["Sites are numbered by element in the order of the structure's list, and are given only where an element's atoms differ by 0.05 e or more.", "A Bader charge is not an oxidation state: in a salt it's usually smaller, and in an alloy it also counts how the atoms share the space.", "Our own script averages the atoms' charges, and gives any maximum of the density on a bond between two like atoms of a non-metal or metalloid to those atoms.", "The values leave out spin–orbit coupling."], "caution": "The crystal's structure or ground state is in some doubt; see the notes after the results.", "structure": {"cell": {"a": 7.251, "b": 13.686, "c": 11.357, "beta": 105.07}, "sites": [["Na", "4e", 0.0428, 0.088, 0.3451], ["Na", "4e", 0.0685, 0.1919, 0.0302], ["Na", "4e", 0.3386, 0.5544, 0.6595], ["Na", "4e", 0.38, 0.6096, 0.0259], ["Na", "4e", 0.4369, 0.6852, 0.3723], ["Tl", "4e", 0.223, 0.024, 0.8868], ["Sn", "4e", 0.0572, 0.6685, 0.7836], ["Sn", "4e", 0.2683, 0.0884, 0.6315], ["Sn", "4e", 0.3402, 0.2338, 0.825]], "relaxed_in": "r²SCAN", "starting_structure": "a calculated one from the Materials Project"}, "values": {"mean_charges_e": {"Na": 0.79, "Tl": -0.81, "Sn": -1.05}, "charges_of_unlike_sites_e": {"Sn1": -1.1, "Sn2": -1.03, "Sn3": -1.02}, "mean_basin_volumes_Å3": {"Na": 12.1, "Tl": 49.9, "Sn": 53.9}}, "ground_state": {"method": "r²SCAN", "program": "our DFT code", "energy_above_hull_meV_per_atom": 0, "magnetic_order": "none"}, "notes_on_the_results": {"notes": ["The remaining notes are on the crystal's structure and ground state.", "The ground state's band edges weren't searched for again with spin–orbit coupling, so its gap with that may be too wide.", "In r²SCAN, a gap as narrow as this crystal's is often half the real one, or less."]}, "run_times": {"this_property": ["Our DFT code, r²SCAN single point with Bader charges (36 atoms, 40 k-points): 61 s on 16 vCPUs (AMD EPYC)."]}}